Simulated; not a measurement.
{"formula": "IrSbAs", "space_group": "P2_1/c", "property": "Seebeck coefficient against doping and temperature", "of": {"carriers": "holes"}, "method": {"name": "Boltzmann equation at a constant relaxation time, on HSE06's bands with spin–orbit coupling, as our own script fitted them to its levels and r²SCAN's", "program": "The DFT code and BoltzTraP2 26.3.1", "known_error": "In our tests on 16 doped crystals with gaps under 1 eV in r²SCAN, it missed 66 measured coefficients by 20 μV/K in the median, and nine in ten by under 70."}, "notes": ["Each mass is that of one parabolic band with as many holes and the same conductivity or Seebeck coefficient. Those are of the holes alone, and count the undoped crystal's own among them.", "The values without an axis are for grains of all orientations side by side. In so low a symmetry the axes are the conductivity's principal ones, which are found anew at each doping and temperature.", "While one sign of carrier conducts, the coefficient depends on how the relaxation time changes with energy, and not on its length. The second set of values has scattering in proportion to the density of states, which in doped crystals missed measurements by more, nearly always falling short, and sometimes had the wrong sign.", "The highest power factor is sought among the dopings of 10¹⁷ to 10²¹ per cm³ that give the coefficient the carriers' own sign, and leave the Fermi level within 0.5 eV of the gap.", "Doping only moves the Fermi level in the static crystal's bands, which is crude at 10²¹ per cm³. Phonon drag and polarons are left out, and whether the crystal can be so doped or so heated isn't calculated."], "caution": "Some of these results are doubtful; see the notes after them.", "structure": {"cell": {"a": 6.383, "b": 6.344, "c": 6.442, "beta": 113.64}, "sites": [["Ir", "4e", 0.2153, 0.008, 0.204], ["Sb", "4e", 0.3459, 0.6276, 0.1301], ["As", "4e", 0.1524, 0.136, 0.8226]], "relaxed_in": "r²SCAN", "starting_structure": "a calculated one from the Alexandria database"}, "values": {"net_doping_per_cm3": [1e+18, 1e+19, 1e+20, 1e+21], "seebeck_coefficient_microvolt_per_K": {"300 K": [523, 328, 153, 53], "600 K": [632, 434, 244, 98], "900 K": [685, 498, 304, 134]}, "seebeck_coefficient_with_scattering_by_density_of_states_microvolt_per_K": {"300 K": [450, 258, 98, 3], "600 K": [552, 355, 168, 26], "900 K": [602, 414, 221, 58]}, "seebeck_coefficient_by_axis_microvolt_per_K": {"best conducting": {"300 K": [520, 325, 151, 50], "600 K": [627, 430, 240, 92], "900 K": [681, 490, 296, 126]}, "second": {"300 K": [522, 327, 152, 54], "600 K": [631, 434, 245, 99], "900 K": [686, 499, 305, 136]}, "third": {"300 K": [544, 348, 166, 62], "600 K": [653, 455, 264, 117], "900 K": [698, 524, 330, 160]}}, "conductivity_over_relaxation_time_1e18_per_ohm_m_s": {"300 K": [0.075, 0.74, 7.2, 55], "600 K": [0.066, 0.65, 6.3, 49], "900 K": [0.056, 0.55, 5.3, 43]}, "conductivity_over_relaxation_time_by_axis_1e18_per_ohm_m_s": {"best conducting": {"300 K": [0.13, 1.3, 13, 92], "600 K": [0.11, 1.1, 11, 82], "900 K": [0.094, 0.92, 8.9, 70]}, "second": {"300 K": [0.068, 0.67, 6.5, 50], "600 K": [0.059, 0.59, 5.7, 45], "900 K": [0.05, 0.49, 4.8, 39]}, "third": {"300 K": [0.024, 0.24, 2.6, 23], "600 K": [0.025, 0.25, 2.5, 22], "900 K": [0.024, 0.23, 2.3, 21]}}, "undoped_seebeck_coefficient_microvolt_per_K": {"600 K": 432, "900 K": 306}, "undoped_seebeck_coefficient_with_scattering_by_density_of_states_microvolt_per_K": {"600 K": 176, "900 K": 280}, "undoped_seebeck_coefficient_by_axis_microvolt_per_K": {"best conducting": {"600 K": 631, "900 K": 444}, "second": {"600 K": 407, "900 K": 312}, "third": {"600 K": -98, "900 K": -57}}, "undoped_conductivity_over_relaxation_time_1e18_per_ohm_m_s": {"600 K": 7.8e-05, "900 K": 0.0089}, "undoped_conductivity_over_relaxation_time_by_axis_1e18_per_ohm_m_s": {"best conducting": {"600 K": 0.00012, "900 K": 0.013}, "second": {"600 K": 7.1e-05, "900 K": 0.008}, "third": {"600 K": 4.2e-05, "900 K": 0.0052}}, "undoped_carriers_of_each_sign_per_cm3": {"600 K": 810000000000000.0, "900 K": 1.1e+17}, "fermi_level_below_the_valence_band_top_eV": {"300 K": [-0.09, -0.02, 0.06, 0.22], "600 K": [-0.24, -0.12, 0.01, 0.2], "900 K": [-0.42, -0.25, -0.06, 0.17]}, "conductivity_mass_in_electron_masses": {"300 K": [0.38, 0.38, 0.39, 0.51], "600 K": [0.43, 0.43, 0.44, 0.57], "900 K": [0.51, 0.52, 0.53, 0.65]}, "seebeck_mass_in_electron_masses": {"300 K": [1.3, 1.3, 1.4, 1.8], "600 K": [1.5, 1.5, 1.5, 1.8], "900 K": [1.6, 1.6, 1.6, 1.7]}, "highest_power_factor_over_relaxation_time_1e10_W_per_m_K2_s": {"300 K": 17, "600 K": 51, "900 K": 80}, "doping_at_that_power_factor_per_cm3": {"300 K": 2e+20, "600 K": 5e+20, "900 K": 7e+20}, "seebeck_coefficient_at_that_power_factor_microvolt_per_K": {"300 K": 118, "600 K": 132, "900 K": 157}, "gap_of_these_bands_eV": 1.22}, "ground_state": {"method": "r²SCAN", "program": "dft", "energy_above_hull_meV_per_atom": 0, "magnetic_order": "none"}, "notes_on_the_results": {"notes": ["The bands are r²SCAN's, corrected by a fit to HSE06's own levels at 39 k-points. Near the edges the fit misses a point that is left out of it by about 7 meV, on average.", "The bands have a gap of 1.22 eV, against a gap of 0.90 eV in r²SCAN with spin–orbit coupling.", "Within 0.3 eV of their top, the valence bands have maxima at a point near k = (0.45, 0, −0.28) (2 valleys), at a point near k = (0.4, 0.5, −0.57) (2 valleys, 0.04 eV lower), at a point near k = (0.42, 0.5, −0.57) (2 valleys, 0.14 eV lower) and at the zone-boundary point k = (0.5, 0, 0) (one valley, 0.17 eV lower). Here k is in the reciprocal axes of the conventional cell. Valleys with a barrier of under 15 meV between them count as one. Where two bands cross, the interpolation can make the crossing look like a valley.", "The sums count the calculated bands' states within 1.2 eV of the band edges, with BoltzTraP2's limit on the Fermi function's argument (fd._FD_XMAX) set to 60. For the second set, our script finds the mean squared velocity at each energy in bins of 0.005 meV, on up to eight randomly shifted k-meshes.", "BoltzTraP2 interpolated the bands from 585 k-points that symmetry leaves distinct, and misses further points near the edges by about 1 meV. As a check, the sums were repeated with those further points in the interpolation, with other random shifts. That changes the given tables of Seebeck coefficients and conductivities by 1% or less, with a coefficient's size taken as at least 86 μV/K and at most 500.", "The undoped crystal's own electrons and holes change the coefficient by 10 μV/K or more up to 10¹⁸ per cm³ at 900 K, and the second set's often at heavier doping and lower temperature too. Those values hang on the gap, and on giving electrons and holes the same relaxation time.", "The undoped values hang on the gap, and the coefficient above all on the assumption that electrons and holes have the same relaxation time. At 600 K they hold only for a perfect crystal, since a real one's defects can outnumber so few carriers. At 300 K so few carriers cross the gap that they aren't given.", "The remaining notes are on the crystal's structure and ground state.", "Without spin–orbit coupling, a narrow gap in r²SCAN of a compound of Sb, Te, Hg or Tl can be too wide as well as too narrow."]}, "run_times": {"this_property": ["r²SCAN+SOC single point with band energies, 12 runs (12 atoms, 72 k-points): from 15 s (bands at 9 k-points) to 95 s (bands at 71 k-points) on 16 vCPUs, summing to 7.0 min.", "Gaussian-process model of a hybrid's correction to the bands, 3 runs: 2 s each on 4 vCPUs (AMD EPYC), summing to 6 s.", "HSE06+SOC single point with band energies, 4 runs (12 atoms, 20 k-points, light settings): from 67 s to 92 s (both of those: bands at 6 k-points) on 32 vCPUs (Intel Xeon), summing to 5.6 min.", "BoltzTraP2, band interpolation and Boltzmann transport, 2 runs (12 atoms, 9 bands): 19 s (621 irreducible k-points) and 20 s (585 irreducible k-points) on 4 vCPUs (AMD EPYC).", "BoltzTraP2, band interpolation and search for valleys (12 atoms, 9 bands, 585 irreducible k-points): 4 s on 4 vCPUs (AMD EPYC).", "Together these used 4.9 vCPU-hours."]}}